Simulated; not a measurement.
{"molecule": "ZnBr2", "what": "The cross section and rate for the ionisation of zinc dibromide by electrons, with its polarisability, in the gas", "formula": "Br2Zn", "about": "Each species is calculated as one molecule in vacuum, in its lowest form found. Molecules are chosen to fill series, and some have never been made.", "series": ["The ions of MBr2, in the gas", "The ions of ZnBrX, in the gas", "The ions of ZnX2, in the gas", "The ions of ZnH₂₋ₙBrₙ, in the gas", "The ions of ZnMe₂₋ₙBrₙ, in the gas", "The ions of ZnEt₂₋ₙBrₙ, in the gas", "The ions of ZnF₂₋ₙBrₙ, in the gas", "The ions of ZnCl₂₋ₙBrₙ, in the gas", "The ions of ZnBr₂₋ₙIₙ, in the gas"], "method": {"structure": "The lowest form found of the neutral, a singlet, from starts that the learned potential OrbMol-v2 proposed. It was relaxed in ωB97X-D3(BJ), in PySCF.", "cross_section": "The binary-encounter-Bethe (BEB) model of Kim and Rudd (Phys. Rev. A 50, 3954), a formula with no fitted constant, on the binding and kinetic energies of Hartree–Fock orbitals from PySCF 2.15.1. Those are in def2-TZVP. The level with the largest share (94%) of the orbital that ωB97X-D3(BJ)'s ion lacks is moved to ωB97M-V's vertical ionisation energy, as is any that lies above that, and the others keep Hartree–Fock's energies, which are often too deep. The rates depend strongly on those levels, so they're rougher than the peak. It's the total over all the ions that a collision gives, but leaves out excitation followed by autoionisation. Orbitals of like energies are listed together. Atoms beyond Ne have that basis uncontracted, and SBKJC core potentials, after Huo and Kim (Chem. Phys. Lett. 319, 576). Ionisation from those cores is left out.", "on_G₀W₀'s_levels": "The same sum, on ωB97X-D3(BJ)'s orbitals in that basis, with their binding energies from PySCF's G₀W₀ (density-fitted, by analytic continuation), and with no level moved. Each estimates a band of the photoelectron spectrum, without spin–orbit coupling, though beyond about 20 eV a real band often breaks up into satellites. Levels that DFT puts deeper than 40 eV only keep DFT's energies, and are marked so. A level's make-up is Löwdin's, in the free atoms' orbitals.", "dipole_and_polarisability": "ωB97M-V without its VV10 term, in PySCF, with all electrons in x2c-TZVPPall and diffuse functions. The polarisability is the electronic part alone, from the dipole in small static fields."}, "checks_against_measurements": ["On 13 measured peak cross sections of main-group molecules (etchants, CO2 and halides of Si, Ga, Ge and Sn), BEB on Hartree–Fock's levels is off by a mean of 1.54 Å² (20.6%), and it misses the limits that were set beforehand (20% in values, 50% in their differences, and 85% of those with the right sign). Its mean signed error is -9.8%, and its largest is 3.71 Å². Its differences between related molecules are 38% off, and 10 of the 11 that are clearly not zero have the right sign. On those 13, BEB on G₀W₀'s levels is off by 22.7%, and misses the limits too. On 7 more (alcohols, oxides of nitrogen and C2H2), which are too few to judge, the two are off by 12.5% and 20.6%, or 16.1% and 19.5% with a rough value for SiMe4.", "The rates, and the cross sections away from the peak, aren't checked.", "On 240 measured photoelectron bands up to 20 eV, of 50 small closed-shell molecules with no metal (matched in order), G₀W₀ is off by a mean of 0.24 eV (1.6%) and at most 1.0 eV, which passes the limit of 3% that was set beforehand. On 58 measured first bands of closed shells, many with heavy atoms, G₀W₀ is off by a mean of 0.15 eV (1.3%) and at most 0.5 eV, which passes the limit of 3% that was set beforehand. Radicals' aren't checked.", "On 16 measured polarisabilities (of hydrides, halides, three metallocenes and OsO4), ωB97M-V is off by a mean of 0.31 Å³ (3.6%), which passes the limit of 6% that was set beforehand, as do its trends. It had no case like this one, so this counts as unchecked."], "vertical_ionisation_energy_eV": {"ωB97M-V": 10.84, "PBE0-D3(BJ)": 10.41, "r²SCAN-D4": 10.24, "B2GP-PLYP-D3(BJ)": 10.66, "CCSD(T)": 10.85}, "Hartree–Fock_orbitals_[binding_eV,kinetic_eV,electrons]": [[11.4, 22.2, 4, "moved to the ionisation energy"], [11.8, 16.9, 4], [12.5, 20.1, 2], [13.8, 25.5, 2], [23.3, 272.4, 2], [23.7, 301.2, 8], [27.7, 13.7, 2], [28.2, 31.1, 2], [108.3, 151.1, 6], [160.5, 79.1, 2]], "BEB_cross_section_Å²": {"12 eV": 0.362, "15 eV": 2.21, "20 eV": 4.92, "30 eV": 8.01, "50 eV": 10.2, "70 eV": 10.5, "100 eV": 9.95, "200 eV": 7.77, "500 eV": 4.66, "1000 eV": 2.89}, "its_peak": {"eV": 65, "Å²": 10.5}, "BEB_rate_coefficient_for_Maxwellian_electrons_m³_per_s": {"kT = 2 eV": {"value": 2.9e-16, "with_the_methods'_highest_and_lowest_ionisation_energies": [2.9e-16, 3.7e-16]}, "kT = 3 eV": {"value": 2.6e-15, "with_the_methods'_highest_and_lowest_ionisation_energies": [2.6e-15, 3e-15]}, "kT = 5 eV": {"value": 1.7e-14, "with_the_methods'_highest_and_lowest_ionisation_energies": [1.7e-14, 1.9e-14]}, "kT = 10 eV": {"value": 8.3e-14, "with_the_methods'_highest_and_lowest_ionisation_energies": [8.2e-14, 8.8e-14]}}, "on_G₀W₀'s_levels": {"G₀W₀_levels_[binding_eV,kinetic_eV,electrons,make-up]": [[10.9, 26.6, 4, "98% Br 4p"], [11.4, 17.2, 4, "98% Br 4p"], [12.1, 20.6, 2, "96% Br 4p"], [13.4, 36.3, 2, "63% Br 4p, 27% Zn 4s"], [18.7, 288.8, 6, "95% Zn 3d"], [18.8, 305.7, 4, "100% Zn 3d"], [24.1, 14.0, 2, "99% Br 4s"], [24.4, 19.8, 2, "86% Br 4s"], [92.3, 150.4, 6, "100% Zn 3p", "DFT's"], [139.6, 78.7, 2, "100% Zn 3s", "DFT's"]], "BEB_cross_section_Å²": {"12 eV": 0.414, "15 eV": 2.31, "20 eV": 5.01, "30 eV": 8.38, "50 eV": 10.8, "70 eV": 11.1, "100 eV": 10.6, "200 eV": 8.39, "500 eV": 5.09, "1000 eV": 3.18}, "its_peak": {"eV": 66, "Å²": 11.1}, "BEB_rate_coefficient_for_Maxwellian_electrons_m³_per_s": {"kT = 2 eV": 3.1e-16, "kT = 3 eV": 2.7e-15, "kT = 5 eV": 1.8e-14, "kT = 10 eV": 8.6e-14}, "agreement": "Its first level, at 10.94 eV, is 1% below ωB97M-V's vertical ionisation energy without its spin–orbit shift. Its peak is 6% above that on Hartree–Fock's levels, and its rate at kT = 3 eV is 4% above theirs."}, "in_ωB97M-V": {"dipole_moment_D": 0.0, "mean_polarisability_Å³": 10.1}, "atoms_in_ωB97X-D3(BJ)_Å": "Zn 0.000 0.000 0.000; Br -1.900 0.391 1.079; Br 1.899 -0.391 -1.079", "run_times": ["ωB97X-D3(BJ) relaxations of a neutral species, with its vibrations, and its single points in four functionals and with spin–orbit coupling, and its ions at that structure, its Hartree–Fock orbitals and its dipole in small fields, in PySCF (3 atoms): 291 s on 4 vCPUs (AMD EPYC).", "ωB97X-D3(BJ) single points of a neutral and its cation, with the neutral's Hartree–Fock orbitals and G0W0 levels, in PySCF (3 atoms): 42 s on 4 vCPUs (AMD EPYC)."]}